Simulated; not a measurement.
{"formula": "CoS6F2", "space_group": "P-1", "property": "refractive index and optical absorption", "method": {"name": "r²SCAN+rVV10 by independent particles, moved to HSE06's gap, without excitons, local fields, phonons or spin–orbit coupling", "program": "dft", "known_error": "We have no test on magnets, and in our tests on 54 other crystals with direct gaps over 1.2 eV, it missed the refractive index measured below the gap by 3% on average."}, "notes": ["In a magnet one shift for all transitions is crude, and those within an ion's own shell, which colour many such crystals, are missing. Local fields would lower the index and the absorption most for light polarised perpendicular to its chains.", "The onsets share the error of HSE06's gap. In our tests on 44 magnetic insulators of 3d metals, HSE06 missed the measured gap, mostly an edge of absorption, by 0.7 eV on average, and was usually too wide.", "The remaining notes are on the crystal's structure and ground state.", "Without a U, the gap in r²SCAN+rVV10 of a compound with moments on an open d shell can be several times too narrow.", "r²SCAN+rVV10 can choose the wrong magnetic order, or give one to a crystal that really has none."], "caution": "Some of these results are doubtful; see the notes after them.", "structure": {"cell": {"a": 3.601, "b": 6.89, "c": 6.711, "alpha": 76.96, "beta": 84.27, "gamma": 85}, "sites": [["Co", "1a", 0, 0, 0], ["S", "2i", -0.0569, 0.4287, 0.2415], ["S", "2i", 0.1494, 0.6975, 0.2652], ["S", "2i", 0.1692, 0.2311, 0.4815], ["F", "2i", 0.4511, 0.9333, 0.8449]], "relaxed_in": "r²SCAN+rVV10", "starting_structure": "a calculated one from the Alexandria database"}, "values": {"refractive_index_at_long_wavelengths": 2.28, "electronic_permittivity": 5.2, "refractive_index_at_589_nm": 2.38, "refractive_index_at_589_nm_by_polarisation": {"along a": 2.07, "at 32° from b": 2.43, "at 44° from c": 2.62}, "birefringence_at_long_wavelengths": 0.473, "birefringence_at_589_nm": 0.55, "abbe_number": null, "onset_of_direct_absorption_at_1_per_μm_eV": 3.21, "onset_above_band_gap_eV": 0.82, "onset_of_direct_absorption_at_10_per_μm_eV": 3.9, "direct_absorption_at_589_nm_per_μm": 0, "efficiency_of_an_ideal_solar_cell_0.5_μm_thick_by_direct_absorption_percent": 4.9}, "ground_state": {"method": "r²SCAN+rVV10", "program": "dft", "energy_above_hull_meV_per_atom": 199, "magnetic_order": "antiferromagnetic"}, "notes_on_the_results": {"notes": ["Every transition is moved up by 1.28 eV, which makes the least direct gap 2.61 eV, as in HSE06. The band gap in HSE06 is 2.38 eV, and without phonons nothing is absorbed between the two.", "The transition across r²SCAN+rVV10's least direct gap is forbidden or nearly so: its Kane energy 2|p|²/m is under 0.01 eV. The first transition at that point whose mean Kane energy is 1 eV or more lies 2.86 eV higher.", "Direct absorption that is under 1 per μm, but can still matter in a thick piece, begins at the least direct gap of 2.61 eV.", "Some polarisation reaches 1 per μm at 2.67 eV, but from 2.87 to 3.08 eV none does, and only at 3.28 eV do they all. The first polarisation lies at 51° from b and the last at 24° from b, 71° apart. In between, the strongest absorption falls back to 0.68 per μm, at 3.01 eV.", "Up to 10 eV, the mean ε₂, smoothed, has peaks of 6.7 at 5.8 eV and 5.5 at 7.0 eV.", "The mean index rises by 0.0928 from 656 to 486 nm, for an Abbe number of 14.9, which doesn't count, since the crystal absorbs at or near those wavelengths.", "Sunlight (AM1.5G) offers 7.7 mA/cm² above the band gap of 2.38 eV, of which a film 500 nm thick on a mirror, with no reflection at its front, absorbs 2.6 by direct transitions. With only the radiative loss of a perfect absorber with that gap, a film's efficiency would be 4.9%.", "A weaker band lies below the main absorption, and the onset at 1 per μm may be either's."]}, "run_times": {"this_property": ["HSE06 single point with band energies (18 atoms, 3×3×3 k-mesh, bands at 11 k-points, spin-polarised): 66 s on 16 vCPUs (AMD EPYC).", "r²SCAN+rVV10 single point with independent-particle optics, 2 runs (18 atoms, 135 k-points, spin-polarised): 67 s (1 k-point for the optics, 35 empty bands) and 12 min (74 empty bands) on 16 vCPUs (AMD EPYC).", "Together these used 3.7 vCPU-hours."]}}